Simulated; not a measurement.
{"material": "R-3m B₁₃C₂(01-12) on I4/mmm TiH₂(101)", "family": "joints between two conductors", "design": {"substrate": "TiH2", "film": "B13C2", "fit": 1}, "method": "One abrupt interface between two stoichiometric slabs in vacuum, at 0 K, with the film strained to the substrate. Indices are on the axes of each space group's standard setting. Each crystal was relaxed beforehand in r²SCAN+rVV10 in VASP. The learned potential PET-MAD ranked its faces and endings, and with D3 chose the arrangement, and but for magnetic metals and some other magnets set the film's thinning and inner displacements and each slab's far face, which DFT holds as they are. r²SCAN+rVV10 in our DFT code (PAW, 480 eV, dipole correction) relaxed up to 6 Å on each side of the interface, and the same atoms of each slab alone, for up to three pairs of endings. The values are those of the pair with the highest work of separation less the cost of its two cuts, which is the potential's less what the bare slabs gain in DFT.", "check_against_measurements": {"summary": "The works were compared with published values for 30 pairs. The 6 pairs of solid elements, whose values rest on estimated surface energies, were 0.27 J/m² off (root mean square), but the 24 of a metal on a carbide, nitride or boride, mostly measured as liquid drops and then raised by 28% (the median by which the solid metals' calculated surface energies exceed their liquids' measured surface tensions), were 1.3 J/m² too high on average, and their differences hardly beat predicting none (1.15 against 1.26 J/m²). The work functions of 41 faces, nearly all of elements, were 0.31 eV off, and 0.11 eV too low on average. Works between other compounds, and the distance, are unchecked. About a fifth of the library was added after this comparison: most of its magnets, ordered alloys and semimetals, every crystal of over 24 atoms, and those with Pr, Nd or a noble gas.", "properties": {"work of separation": {"bar": "missed, with an error in a change of 1.18 J/m², against a bar of 0.45 and 1.44 for predicting no change", "least_change_taken_as_resolved": "1.45 J/m²"}, "contact potential": {"bar": "missed, with an error in a change of 0.41 eV, against a bar of 0.30 and 0.82 for predicting no change", "least_change_taken_as_resolved": "0.45 eV"}}}, "warnings": ["Nothing tests how far the two crystals would react in time, or whether this interface could be grown. Other faces, endings or oxygen contents can give very different values."], "caution": "Some of these results are doubtful; see the notes after them.", "substrate": {"formula": "TiH2", "space_group": "I4/mmm", "lattice_lengths_A": [3.194, 3.194, 4.168], "face": "(101)", "cells_in_the_ending": 1, "outer_planes_before_relaxing": "H, Ti at 0.6 Å, H at 1.3 Å, H at 2.5 Å", "on_the_relaxed_bare_face": "each element's outermost atom lies at a depth of 0.0 Å for H and 0.8 Å for Ti", "bare_work_function_eV": 4.14}, "film": {"formula": "B13C2", "space_group": "R-3m", "lattice_lengths_A": [5.644, 5.644, 12.078], "face": "(01-12)", "cells_in_the_ending": 1, "outer_planes_before_relaxing": "B₃, C at 0.6 Å, B₂ at 1.0 Å, B₃ at 1.5 Å", "on_the_relaxed_bare_face": "each element's outermost atom lies at a depth of 0.0 Å for B and 0.5 Å for C", "note": "The lattice lengths are the unstrained crystal's, and the bare levels the strained film's.", "bare_work_function_eV": 4.99}, "fit": "3 cells of B₁₃C₂(01-12) on 10 of TiH₂(101), with [2-1-10] along [1-3-1], in 83.9 Å² and 255 atoms; the film is strained by +0.3% and −4.6% in the plane and +1.4% along its normal", "values": {"work_of_separation_J_per_m2": 2.97, "shortest_distance_across_A": 1.21, "contact_potential_eV": 0.84}, "standard_errors": {}, "definitions": {"work_of_separation_J_per_m2": "The energy to part the interface into two relaxed slabs, with the film still strained.", "shortest_distance_across_A": "The shortest distance between an atom of the substrate and one of the film.", "contact_potential_eV": "The film's work function less the substrate's, on the bare faces that join."}, "search": ["the learned potential PET-MAD, with D3's dispersion, relaxed 48 placings of 3 pairs of endings, and has a work of separation of 3.27 J/m² for this one", "TiH₂ ends, before relaxing and in one cell of its face, in H, Ti at 0.6 Å, H at 1.3 Å, H at 2.5 Å", "B₁₃C₂ ends, before relaxing and in one cell of its face, in B₃, C at 0.6 Å, B₂ at 1.0 Å, B₃ at 1.5 Å"], "other_endings": ["in the same DFT with B₁₃C₂ ending in B₃, B₃ at 1.2 Å, C at 1.6 Å, B₂ at 2.1 Å, which ranks 0.14 J/m² behind: contact potential +1.33 eV and work of separation 2.91 J/m², with a bare work function of 5.48 eV for B₁₃C₂ and B–H nearest across (its joined cell's furthest atom, of H, moved 1.80 Å; less sure, for a rearranged joined cell, a rearranged bare slab and the start of a reaction or of mixing)", "in the same DFT with B₁₃C₂ ending in C, B₂ at 0.4 Å, B₃ at 0.9 Å, B₂ at 1.4 Å, which ranks 0.44 J/m² behind: contact potential +1.38 eV and work of separation 2.59 J/m², with a bare work function of 5.52 eV for B₁₃C₂ and B–H nearest across (its joined cell's furthest atom, of H, moved 2.12 Å; less sure, for a rearranged joined cell and a rearranged bare slab)"], "bonding": "shortest distance across 1.21 Å (B–H, the film's atom first); contacts within 1.17 times their covalent radii and 0.7 Å of both atoms' shortest: B–H 4.8 per nm² at 1.21–1.33 Å, C–Ti 6.0 per nm² at 2.20–2.59 Å, B–Ti 21.5 per nm² at 2.24–2.84 Å", "structure": {"cell_A": [[0.247, 5.457, 0.0], [-15.365, 0.0, 0.0], [0.0, 0.0, 33.6]], "symbols": "H Ti H H Ti H H Ti H H Ti H H Ti H H Ti H H Ti H H Ti H H Ti H H Ti H H Ti H H Ti H H Ti H H Ti H H Ti H H Ti H H Ti H H Ti H H Ti H H Ti H H Ti H H Ti H H Ti H H Ti H H Ti H H Ti H H Ti H H Ti H H Ti H H Ti H H Ti H H Ti H H Ti H H Ti H H Ti H H Ti H H Ti H H Ti H H Ti H H Ti H B B B C B B B B B B B C B B B B B B C B B B B B B B C B B B B B B C B B B B B B B C B B B B B B C B B B B B B B C B B B B B B C B B B B B B B C B B B B B B C B B B B B B B C B B B B B B C B B B B B B B C B B B B B B C B B B B B B B C B B B B B B C B B B B B B B C B B B", "substrate_atoms": 120, "positions_from_the_learned_potential_A": [[-11.78, 1.54, 6.55], [-13.29, 2.46, 7.33], [-10.34, 0.66, 7.92], [-13.35, 2.5, 9.17], [-10.4, 0.71, 9.83], [-11.93, 1.64, 10.45], [-10.45, 0.69, 11.72], [-11.97, 1.64, 12.3], [-13.51, 2.56, 12.88], [-11.99, 1.6, 14.18], [-11.89, 5.2, 14.54], [-10.64, 0.65, 14.86], [-13.19, 4.27, 6.55], [-14.7, 5.19, 7.33], [-11.75, 3.39, 7.92], [-14.77, 5.23, 9.17], [-11.81, 3.44, 9.83], [-13.35, 4.37, 10.45], [-11.87, 3.44, 11.72], [-13.45, 4.37, 12.32], [-14.92, 5.36, 13.08], [-13.53, 4.3, 14.2], [-13.5, 2.45, 14.74], [-11.71, 5.3, 16.33], [-8.71, 1.54, 6.55], [-10.21, 2.46, 7.33], [-7.26, 0.66, 7.92], [-10.28, 2.5, 9.17], [-7.33, 0.71, 9.83], [-8.86, 1.64, 10.45], [-7.43, 0.78, 11.7], [-8.95, 1.67, 12.38], [-10.47, 2.52, 13.1], [-8.86, 1.66, 14.4], [-8.8, 5.3, 15.01], [-6.74, 1.85, 16.05], [-10.12, 4.27, 6.55], [-11.63, 5.19, 7.33], [-8.68, 3.39, 7.92], [-11.69, 5.23, 9.17], [-8.74, 3.44, 9.83], [-10.27, 4.37, 10.45], [-8.79, 3.44, 11.68], [-10.28, 4.29, 12.39], [-11.84, 5.26, 12.73], [-10.42, 4.14, 14.49], [-10.4, 2.35, 15.38], [-8.72, 3.8, 13.63], [-5.63, 1.54, 6.55], [-7.14, 2.46, 7.33], [-4.19, 0.66, 7.92], [-7.21, 2.5, 9.17], [-4.25, 0.71, 9.83], [-5.79, 1.64, 10.45], [-4.32, 0.78, 11.72], [-5.89, 1.69, 12.29], [-7.38, 2.63, 12.82], [-6.07, 1.75, 14.19], [-6.0, 0.0, 15.03], [-4.53, 0.83, 14.16], [-7.05, 4.27, 6.55], [-8.55, 5.19, 7.33], [-5.6, 3.39, 7.92], [-8.62, 5.23, 9.17], [-5.67, 3.44, 9.83], [-7.2, 4.37, 10.45], [-5.77, 3.52, 11.71], [-7.3, 4.48, 12.31], [-8.83, 5.41, 13.03], [-7.21, 4.68, 14.16], [-7.43, 2.88, 14.67], [-5.82, 3.58, 15.18], [-2.56, 1.54, 6.55], [-4.07, 2.46, 7.33], [-1.12, 0.66, 7.92], [-4.13, 2.5, 9.17], [-1.18, 0.71, 9.83], [-2.71, 1.64, 10.45], [-1.25, 0.8, 11.72], [-2.76, 1.73, 12.33], [-4.36, 2.63, 12.86], [-2.72, 1.66, 14.28], [-2.89, 5.32, 14.98], [-1.49, 1.72, 16.13], [-3.97, 4.27, 6.55], [-5.48, 5.19, 7.33], [-2.53, 3.39, 7.92], [-5.55, 5.23, 9.17], [-2.59, 3.44, 9.83], [-4.13, 4.37, 10.45], [-2.65, 3.54, 11.7], [-4.21, 4.45, 12.33], [-5.76, 5.37, 13.0], [-4.43, 4.42, 14.24], [-4.4, 2.58, 14.7], [-2.93, 3.65, 13.81], [-14.85, 1.54, 6.55], [-1.0, 2.46, 7.33], [-13.41, 0.66, 7.92], [-1.06, 2.5, 9.17], [-13.47, 0.71, 9.83], [-15.01, 1.64, 10.45], [-13.57, 0.73, 11.71], [-15.09, 1.67, 12.37], [-1.21, 2.68, 12.93], [-15.26, 1.75, 14.36], [-14.96, 5.38, 15.18], [-13.54, 0.67, 15.15], [-0.9, 4.27, 6.55], [-2.41, 5.19, 7.33], [-14.82, 3.39, 7.92], [-2.47, 5.23, 9.17], [-14.89, 3.44, 9.83], [-1.05, 4.37, 10.45], [-15.0, 3.47, 11.73], [-1.1, 4.5, 12.35], [-2.66, 5.43, 12.98], [-1.14, 4.72, 14.22], [-1.5, 2.99, 14.77], [-14.77, 3.54, 15.7], [-1.25, 3.46, 27.05], [-2.65, 2.68, 26.79], [-2.62, 4.31, 26.79], [-0.54, 0.67, 26.41], [-1.19, 2.01, 26.17], [-1.11, 4.89, 26.17], [-3.68, 3.5, 25.7], [-4.4, 0.64, 25.79], [-5.34, 3.44, 25.66], [-2.62, 4.91, 25.16], [-2.72, 2.06, 25.18], [-3.48, 0.8, 24.69], [-1.12, 4.34, 24.4], [-1.19, 2.58, 24.43], [-2.71, 3.47, 24.19], [-4.25, 0.75, 23.31], [-0.45, 5.31, 23.12], [-0.64, 1.65, 23.11], [-3.43, 3.44, 22.79], [-4.09, 4.79, 22.29], [-4.24, 2.17, 22.31], [-1.63, 0.79, 21.9], [-2.34, 3.44, 21.84], [-3.33, 0.73, 21.77], [-0.63, 2.18, 21.37], [-0.48, 4.81, 21.37], [-1.29, 3.54, 20.88], [-4.27, 1.66, 20.54], [-4.08, 5.33, 20.56], [-0.71, 0.76, 20.38], [-2.05, 3.49, 19.5], [-3.63, 2.62, 19.22], [-3.53, 4.41, 19.2], [-1.45, 0.7, 18.98], [-2.13, 2.04, 18.53], [-1.96, 4.88, 18.49], [-4.47, 3.54, 17.93], [-0.42, 0.86, 18.01], [-1.03, 3.44, 18.08], [-3.39, 4.91, 17.43], [-3.61, 2.1, 17.46], [-4.36, 0.78, 16.87], [-1.84, 4.29, 16.77], [-1.98, 2.56, 16.91], [-3.35, 3.5, 16.44], [-6.37, 3.46, 27.05], [-7.77, 2.68, 26.79], [-7.74, 4.31, 26.79], [-5.67, 0.67, 26.41], [-6.31, 2.01, 26.17], [-6.24, 4.89, 26.17], [-8.8, 3.5, 25.7], [-9.53, 0.64, 25.79], [-10.46, 3.44, 25.66], [-7.75, 4.91, 25.16], [-7.85, 2.06, 25.18], [-8.6, 0.8, 24.69], [-6.24, 4.34, 24.4], [-6.31, 2.58, 24.43], [-7.83, 3.47, 24.19], [-9.38, 0.75, 23.31], [-5.58, 5.31, 23.12], [-5.76, 1.65, 23.11], [-8.55, 3.44, 22.79], [-9.21, 4.79, 22.29], [-9.37, 2.17, 22.31], [-6.75, 0.79, 21.9], [-7.46, 3.44, 21.84], [-8.46, 0.73, 21.77], [-5.75, 2.18, 21.37], [-5.6, 4.81, 21.37], [-6.41, 3.54, 20.87], [-9.38, 1.67, 20.56], [-9.2, 5.34, 20.57], [-5.82, 0.76, 20.33], [-7.12, 3.53, 19.46], [-8.7, 2.64, 19.29], [-8.63, 4.44, 19.24], [-6.48, 0.74, 18.85], [-7.2, 2.1, 18.49], [-7.11, 4.94, 18.45], [-9.65, 3.56, 18.04], [-5.42, 0.69, 17.86], [-6.19, 3.53, 17.92], [-8.64, 4.97, 17.5], [-8.75, 2.13, 17.6], [-9.53, 0.89, 17.01], [-7.18, 4.38, 16.67], [-7.24, 2.64, 16.89], [-8.7, 3.52, 16.52], [-11.49, 3.46, 27.05], [-12.89, 2.68, 26.79], [-12.86, 4.31, 26.79], [-10.79, 0.67, 26.41], [-11.43, 2.01, 26.17], [-11.36, 4.89, 26.17], [-13.92, 3.5, 25.7], [-14.65, 0.64, 25.79], [-0.21, 3.44, 25.66], [-12.87, 4.91, 25.16], [-12.97, 2.06, 25.18], [-13.72, 0.8, 24.69], [-11.37, 4.34, 24.4], [-11.43, 2.58, 24.43], [-12.96, 3.47, 24.19], [-14.5, 0.75, 23.31], [-10.7, 5.31, 23.12], [-10.88, 1.65, 23.11], [-13.67, 3.44, 22.79], [-14.33, 4.79, 22.29], [-14.49, 2.17, 22.31], [-11.88, 0.79, 21.9], [-12.58, 3.44, 21.84], [-13.58, 0.73, 21.77], [-10.87, 2.18, 21.37], [-10.72, 4.81, 21.37], [-11.51, 3.53, 20.89], [-14.5, 1.64, 20.56], [-14.33, 5.32, 20.61], [-10.94, 0.78, 20.35], [-12.26, 3.5, 19.51], [-13.79, 2.61, 19.31], [-13.76, 4.39, 19.34], [-11.66, 0.74, 18.91], [-12.34, 2.09, 18.47], [-12.28, 4.94, 18.58], [-14.74, 3.53, 18.16], [-10.65, 0.82, 17.91], [-11.35, 3.51, 17.99], [-13.82, 4.99, 17.67], [-13.84, 2.14, 17.52], [-14.69, 0.88, 17.12], [-12.33, 4.44, 16.91], [-12.33, 2.71, 16.72], [-13.85, 3.62, 16.66]], "relaxed_positions_A": [[-11.78, 1.54, 6.55], [-13.29, 2.46, 7.33], [-10.34, 0.66, 7.92], [-13.35, 2.5, 9.17], [-10.4, 0.71, 9.83], [-11.93, 1.64, 10.45], [-10.46, 0.72, 11.73], [-12.0, 1.68, 12.33], [-13.55, 2.58, 12.96], [-12.02, 1.65, 14.23], [-11.93, 5.22, 14.55], [-10.72, 0.63, 15.14], [-13.19, 4.27, 6.55], [-14.7, 5.19, 7.33], [-11.75, 3.39, 7.92], [-14.77, 5.23, 9.17], [-11.81, 3.44, 9.83], [-13.35, 4.37, 10.45], [-11.89, 3.48, 11.72], [-13.48, 4.4, 12.33], [-14.98, 5.38, 13.09], [-13.55, 4.3, 14.23], [-13.58, 2.42, 14.83], [-11.72, 5.25, 16.34], [-8.71, 1.54, 6.55], [-10.21, 2.46, 7.33], [-7.26, 0.66, 7.92], [-10.28, 2.5, 9.17], [-7.33, 0.71, 9.83], [-8.86, 1.64, 10.45], [-7.44, 0.8, 11.72], [-8.98, 1.72, 12.41], [-10.5, 2.54, 13.05], [-8.93, 1.68, 14.46], [-8.83, 5.34, 15.14], [-6.93, 1.75, 16.12], [-10.12, 4.27, 6.55], [-11.63, 5.19, 7.33], [-8.68, 3.39, 7.92], [-11.69, 5.23, 9.17], [-8.74, 3.44, 9.83], [-10.27, 4.37, 10.45], [-8.79, 3.48, 11.65], [-10.3, 4.34, 12.4], [-11.85, 5.29, 12.76], [-10.4, 4.19, 14.49], [-10.46, 2.37, 15.54], [-8.81, 3.56, 13.53], [-5.63, 1.54, 6.55], [-7.14, 2.46, 7.33], [-4.19, 0.66, 7.92], [-7.21, 2.5, 9.17], [-4.25, 0.71, 9.83], [-5.79, 1.64, 10.45], [-4.35, 0.79, 11.73], [-5.91, 1.73, 12.31], [-7.37, 2.63, 12.89], [-6.08, 1.79, 14.25], [-6.05, 0.03, 15.05], [-4.57, 0.84, 14.32], [-7.05, 4.27, 6.55], [-8.55, 5.19, 7.33], [-5.6, 3.39, 7.92], [-8.62, 5.23, 9.17], [-5.67, 3.44, 9.83], [-7.2, 4.37, 10.45], [-5.79, 3.53, 11.71], [-7.32, 4.49, 12.35], [-8.84, 5.43, 13.1], [-7.28, 4.69, 14.23], [-7.46, 2.88, 14.78], [-5.83, 3.61, 15.31], [-2.56, 1.54, 6.55], [-4.07, 2.46, 7.33], [-1.12, 0.66, 7.92], [-4.13, 2.5, 9.17], [-1.18, 0.71, 9.83], [-2.71, 1.64, 10.45], [-1.28, 0.8, 11.74], [-2.81, 1.73, 12.33], [-4.37, 2.64, 12.9], [-2.75, 1.68, 14.35], [-2.95, 5.34, 15.05], [-1.57, 1.72, 16.22], [-3.97, 4.27, 6.55], [-5.48, 5.19, 7.33], [-2.53, 3.39, 7.92], [-5.55, 5.23, 9.17], [-2.59, 3.44, 9.83], [-4.13, 4.37, 10.45], [-2.69, 3.54, 11.71], [-4.26, 4.47, 12.33], [-5.78, 5.41, 13.04], [-4.45, 4.46, 14.29], [-4.43, 2.6, 14.75], [-2.94, 3.68, 13.98], [-14.85, 1.54, 6.55], [-1.0, 2.46, 7.33], [-13.41, 0.66, 7.92], [-1.06, 2.5, 9.17], [-13.47, 0.71, 9.83], [-15.01, 1.64, 10.45], [-13.59, 0.75, 11.72], [-15.13, 1.69, 12.39], [-1.27, 2.68, 13.0], [-15.33, 1.77, 14.4], [-14.99, 5.43, 15.16], [-13.55, 0.67, 15.22], [-0.9, 4.27, 6.55], [-2.41, 5.19, 7.33], [-14.82, 3.39, 7.92], [-2.47, 5.23, 9.17], [-14.89, 3.44, 9.83], [-1.05, 4.37, 10.45], [-15.03, 3.49, 11.74], [-1.17, 4.5, 12.36], [-2.71, 5.44, 13.04], [-1.21, 4.74, 14.29], [-1.48, 3.01, 14.88], [-14.81, 3.57, 15.77], [-1.28, 3.48, 27.15], [-2.68, 2.71, 26.89], [-2.65, 4.34, 26.89], [-0.58, 0.7, 26.51], [-1.22, 2.04, 26.26], [-1.15, 4.91, 26.27], [-3.72, 3.52, 25.8], [-4.44, 0.66, 25.88], [-5.37, 3.47, 25.75], [-2.66, 4.94, 25.26], [-2.76, 2.08, 25.28], [-3.52, 0.82, 24.79], [-1.16, 4.37, 24.5], [-1.23, 2.61, 24.53], [-2.75, 3.5, 24.29], [-4.29, 0.78, 23.41], [-0.49, 5.34, 23.22], [-0.67, 1.68, 23.21], [-3.46, 3.46, 22.89], [-4.12, 4.81, 22.39], [-4.28, 2.19, 22.41], [-1.67, 0.81, 22.0], [-2.38, 3.47, 21.94], [-3.37, 0.76, 21.87], [-0.66, 2.21, 21.47], [-0.52, 4.84, 21.46], [-1.33, 3.56, 20.98], [-4.31, 1.68, 20.65], [-4.12, 5.35, 20.65], [-0.74, 0.79, 20.47], [-2.07, 3.51, 19.59], [-3.65, 2.63, 19.34], [-3.56, 4.43, 19.32], [-1.46, 0.73, 19.04], [-2.15, 2.06, 18.61], [-2.01, 4.92, 18.56], [-4.53, 3.55, 18.07], [-0.41, 0.78, 18.05], [-1.09, 3.47, 18.15], [-3.48, 4.94, 17.55], [-3.65, 2.12, 17.57], [-4.39, 0.82, 16.88], [-1.9, 4.33, 16.85], [-2.06, 2.59, 16.99], [-3.45, 3.53, 16.54], [-6.41, 3.48, 27.15], [-7.81, 2.71, 26.89], [-7.78, 4.34, 26.89], [-5.7, 0.7, 26.51], [-6.34, 2.04, 26.26], [-6.27, 4.91, 26.27], [-8.84, 3.52, 25.8], [-9.56, 0.66, 25.88], [-10.49, 3.47, 25.75], [-7.78, 4.94, 25.26], [-7.88, 2.08, 25.28], [-8.64, 0.82, 24.79], [-6.28, 4.37, 24.5], [-6.35, 2.61, 24.53], [-7.87, 3.5, 24.29], [-9.41, 0.78, 23.41], [-5.61, 5.34, 23.22], [-5.79, 1.68, 23.21], [-8.58, 3.46, 22.89], [-9.24, 4.81, 22.39], [-9.4, 2.19, 22.41], [-6.79, 0.81, 22.0], [-7.5, 3.47, 21.94], [-8.49, 0.76, 21.87], [-5.78, 2.21, 21.47], [-5.64, 4.84, 21.46], [-6.45, 3.57, 20.97], [-9.42, 1.69, 20.67], [-9.24, 5.36, 20.67], [-5.86, 0.79, 20.43], [-7.15, 3.54, 19.56], [-8.74, 2.65, 19.39], [-8.67, 4.45, 19.35], [-6.48, 0.75, 18.93], [-7.22, 2.1, 18.58], [-7.14, 4.96, 18.53], [-9.68, 3.57, 18.13], [-5.44, 0.69, 17.88], [-6.23, 3.52, 18.03], [-8.67, 4.99, 17.61], [-8.77, 2.14, 17.69], [-9.55, 0.91, 17.07], [-7.19, 4.4, 16.78], [-7.27, 2.65, 16.97], [-8.73, 3.54, 16.6], [-11.53, 3.48, 27.15], [-12.93, 2.71, 26.89], [-12.9, 4.34, 26.89], [-10.82, 0.7, 26.51], [-11.47, 2.04, 26.26], [-11.39, 4.91, 26.27], [-13.96, 3.52, 25.8], [-14.68, 0.66, 25.88], [-0.25, 3.47, 25.75], [-12.9, 4.94, 25.26], [-13.0, 2.08, 25.28], [-13.76, 0.82, 24.79], [-11.4, 4.37, 24.5], [-11.47, 2.61, 24.53], [-12.99, 3.5, 24.29], [-14.53, 0.78, 23.41], [-10.73, 5.34, 23.22], [-10.92, 1.68, 23.21], [-13.71, 3.46, 22.89], [-14.37, 4.81, 22.39], [-14.52, 2.19, 22.41], [-11.91, 0.81, 22.0], [-12.62, 3.47, 21.94], [-13.61, 0.76, 21.87], [-10.91, 2.21, 21.47], [-10.76, 4.84, 21.46], [-11.56, 3.56, 20.98], [-14.54, 1.67, 20.66], [-14.36, 5.34, 20.7], [-10.98, 0.8, 20.46], [-12.29, 3.5, 19.59], [-13.85, 2.62, 19.41], [-13.79, 4.41, 19.42], [-11.68, 0.75, 19.0], [-12.38, 2.09, 18.55], [-12.29, 4.94, 18.62], [-14.79, 3.54, 18.23], [-10.63, 0.79, 18.01], [-11.38, 3.49, 18.04], [-13.84, 5.0, 17.73], [-13.89, 2.13, 17.63], [-14.71, 0.87, 17.11], [-12.36, 4.43, 16.95], [-12.4, 2.69, 16.82], [-13.89, 3.62, 16.73]], "largest_force_eV_per_A": 0.044}, "notes_on_the_results": {"warnings": ["The joined cell has rearranged, moving an atom of H in TiH₂ by 2.0 Å, and another search could end elsewhere.", "The crystals have begun to react or mix, and the values include that. These atoms have lost at least half of their shortest bonds to their own crystal, and are bonded to the other: 2 H of TiH₂ (from Ti to B)."]}, "run_times": ["structure search with the learned potential PET-MAD and D3 (255 atoms): 875 s on 16 vCPUs (Intel Xeon).", "r²SCAN+rVV10 relaxation of a slab in our DFT code, 10 runs (120 to 255 atoms): 119 to 1,834 s each on 16 vCPUs (AMD EPYC, Intel Xeon).", "r²SCAN+rVV10 single point of a slab in our DFT code, 7 runs (120 to 255 atoms): 33 to 243 s each on 16 vCPUs (AMD EPYC, Intel Xeon)."]}